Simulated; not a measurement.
{"material": "amorphous SiO₂/largely crystalline HfO₂ with an oxide layer of 75% Ge and 25% In", "family": "dipole layers between amorphous silica and largely crystalline hafnia", "design": {"dopant": "In", "codopant": "Ge", "share": 75}, "added_cations_1e14_per_cm2": {"Ge": 5.44, "In": 1.81}, "method": "Learned potentials made this structure. NEP89 quenched the two films, and PET-MAD relaxed them, and then, with every mass set to 25 u, melted the middle of the stack at 5000 K, held it at 3200 K for 4.5 ps, cooled it to 1400 K in 9 ps and then to 100 K, and relaxed it. r²SCAN at 500 eV (PAW, Γ point, dipole correction) then relaxed it for up to 12 steps, towards 0.12 eV/Å. Atoms tagged 0 stayed where the potentials put them, and those tagged 2 moved as one body. The undoped stacks' and crystalline oxides' values were calculated beforehand in the DFT code, with the same PAW files. A threshold shift is the vacuum step of a blank, which is the same stack with a layer of HfO₂, less this stack's.", "check_against_measurements": "This method missed its check: for six elements, differences between mean shifts were 0.32 V off, where 0.25 was allowed and predicting no change gives 0.44. That supports a large change's direction, and not its size. The other quantities are unchecked. No measured shift was compared for Ge. No measured shift was compared for In.", "limits": "There is no silicon channel, gate metal or fixed charge, and the layer was put at the interface by hand. The potentials have no explicit long-range electrostatics. PET-MAD's energies favour large dipoles more than r²SCAN's do, so it probably exaggerates differences between layers. The slab's free faces can set its gap. The melt's height is fixed by an assumed volume for each oxide, which the added thickness mostly repeats.", "note": "This is one small glass. Its step scatters from glass to glass by 0.6 to 1.2 V, depending on the layer, so only the mean of many is a prediction. A state's shares are as the DFT code divides it among the atoms, and another division would give other shares.", "zero_of_the_shifts": "The blank only adds HfO₂ to HfO₂, which should shift nothing, yet its vacuum step lies 0.26 ± 0.05 V from that of the stack with no layer, for an unknown cause. So the zero of these shifts is unsure by about that much, and those from the blank were mostly more negative than the measured ones. This layer's mean shift is negative from the blank and positive from the stack with no layer, so the calculation doesn't show which way it moves a threshold.", "threshold_shift_of_all_cells_V": {"mean": -0.107, "standard_error": 0.071, "cells": 124, "mean_from_the_stack_with_no_layer": 0.168}, "r2SCAN": {"vacuum_step_hafnia_less_silica_eV": -1.123, "slab_gap_eV": 3.261, "highest_filled_state_shares": {"O": 0.95, "Si": 0.0, "Hf": 0.05, "In": 0.0, "Ge": 0.0}, "lowest_empty_state_shares": {"O": 0.58, "Si": 0.02, "Hf": 0.09, "In": 0.12, "Ge": 0.2}, "threshold_shift_V": -0.37, "largest_force_left_eV_per_angstrom": 0.107, "dopants": {"Ge": {"effective_coordination_number": 4.02, "oxygen_bond_angstrom": 1.767, "share_of_its_oxygens_on_Si": 0.24, "share_of_its_oxygens_on_Hf": 0.57}, "In": {"effective_coordination_number": 5.18, "oxygen_bond_angstrom": 2.17, "share_of_its_oxygens_on_Si": 0.0, "share_of_its_oxygens_on_Hf": 0.67}}, "Si_O_Si_bridges": 46, "oxygens_on_one_Si": 5, "O_O_bonds": 0}, "HSE06_on_that_structure": {"vacuum_step_hafnia_less_silica_eV": -1.173, "slab_gap_eV": 4.306}, "structure_from_the_learned_potentials": {"cell_angstrom": [10.5, 10.5, 29.0], "elements": "O Si Si O O Si Si O O Si O O Si O O O O O Si O O O O O O O O O Si O O Si O O O Si Si O O O Si O O O Si O O Si O O Si Si Si O Si O O O O Si O O Si Si Si O Si Si O O O O Hf Hf O Hf Hf O O O Hf Hf O O O O O O O O O O Hf O O O Hf Hf Hf O O O O O O Hf O Hf O O O O O O O O O Hf Hf Hf O O O Hf O O O Hf O O Hf Hf Hf O O Hf O O Hf O O Hf O Hf O In O O O O O Ge O Ge O Ge Ge O In O Ge O Ge O O O O", "tags": "10001011111010010011000010101010111011110000100001011100011010100010011012111211221212221212222112122111222112121122222121111112121121222211112211111111111111111111111", "positions_angstrom": [[10.429, 10.485, 10.038], [2.773, 7.508, 6.038], [5.548, 6.995, 6.842], [3.584, 1.217, 7.783], [2.687, 1.958, 10.187], [3.217, 6.475, 8.549], [10.412, 4.815, 10.47], [2.049, 1.799, 14.398], [4.021, 10.253, 10.166], [4.435, 9.904, 11.722], [8.255, 2.51, 9.162], [2.497, 7.604, 7.638], [1.958, 0.392, 13.569], [8.548, 8.969, 5.88], [0.393, 4.509, 6.617], [0.744, 8.677, 11.866], [6.854, 7.806, 7.354], [10.115, 5.268, 8.98], [3.862, 1.173, 9.384], [4.31, 8.302, 11.932], [9.142, 8.653, 8.451], [6.147, 5.694, 6.081], [2.276, 0.732, 5.651], [8.913, 0.657, 7.418], [1.295, 4.023, 10.564], [10.33, 0.14, 5.273], [0.653, 0.569, 12.599], [8.212, 4.478, 7.324], [10.37, 10.028, 11.614], [4.796, 1.503, 5.501], [9.135, 4.065, 11.076], [2.027, 4.667, 6.571], [2.715, 6.752, 10.106], [8.753, 9.999, 11.958], [5.221, 2.019, 9.701], [0.05, 9.358, 8.871], [5.369, 3.629, 9.498], [3.355, 0.089, 12.77], [6.01, 10.311, 11.936], [2.154, 6.781, 12.507], [6.69, 4.342, 6.781], [7.545, 0.778, 5.157], [4.416, 7.71, 5.886], [2.776, 3.269, 6.161], [7.449, 0.296, 11.326], [5.593, 3.934, 7.924], [2.401, 5.958, 5.603], [9.656, 5.201, 7.432], [9.346, 6.672, 6.822], [7.692, 1.88, 11.641], [8.824, 0.057, 5.885], [2.763, 3.451, 10.809], [1.345, 7.391, 10.926], [0.768, 8.074, 9.543], [1.202, 10.078, 5.978], [2.55, 5.073, 8.059], [4.798, 6.534, 8.203], [0.151, 6.173, 11.382], [3.986, 4.252, 10.062], [6.364, 1.635, 5.914], [6.605, 4.066, 10.448], [6.475, 1.238, 7.496], [7.921, 3.122, 10.636], [3.366, 1.736, 6.268], [7.773, 1.135, 8.48], [0.888, 9.844, 7.569], [3.766, 7.038, 12.766], [8.456, 7.984, 7.146], [6.737, 3.186, 5.669], [3.122, 3.468, 12.4], [7.441, 0.109, 9.7], [1.851, 8.677, 5.385], [6.19, 5.787, 18.337], [4.617, 2.224, 23.417], [10.498, 3.812, 13.272], [4.985, 3.265, 19.759], [2.87, 5.797, 18.593], [2.866, 1.076, 23.841], [3.994, 1.611, 19.515], [6.792, 4.291, 16.996], [2.864, 10.142, 22.314], [6.369, 10.14, 22.312], [4.247, 1.733, 16.663], [4.616, 3.477, 21.835], [7.784, 2.162, 15.758], [6.369, 8.767, 23.782], [9.867, 8.766, 23.793], [8.127, 8.729, 21.831], [1.283, 10.126, 17.815], [2.864, 6.328, 23.842], [6.594, 7.892, 18.465], [4.617, 0.753, 22.026], [9.864, 4.886, 22.318], [8.116, 6.005, 22.022], [6.368, 1.075, 23.84], [2.953, 9.684, 20.049], [6.074, 8.522, 16.692], [4.616, 7.475, 23.414], [0.88, 3.475, 19.658], [1.108, 8.729, 21.831], [8.119, 3.479, 21.834], [9.963, 0.176, 20.094], [10.405, 7.9, 16.769], [9.597, 2.638, 18.604], [1.116, 0.756, 22.025], [2.863, 4.888, 22.32], [4.615, 6.002, 22.028], [0.021, 1.209, 17.51], [6.302, 4.931, 20.116], [6.368, 3.517, 23.788], [2.758, 4.398, 20.157], [8.118, 0.756, 22.022], [7.742, 7.876, 15.766], [1.015, 4.855, 18.226], [1.115, 3.478, 21.838], [2.862, 8.768, 23.782], [6.366, 6.327, 23.841], [8.118, 2.223, 23.416], [6.366, 4.889, 22.317], [0.427, 5.771, 13.599], [4.617, 8.727, 21.831], [2.649, 6.437, 16.72], [4.434, 6.907, 19.282], [7.955, 0.848, 19.706], [1.629, 2.049, 18.395], [9.952, 4.881, 20.233], [8.694, 5.95, 17.626], [8.118, 7.475, 23.413], [4.534, 9.518, 17.778], [9.862, 3.515, 23.792], [0.914, 9.149, 19.65], [3.293, 0.727, 17.984], [1.113, 7.476, 23.415], [6.442, 10.084, 20.163], [9.863, 6.323, 23.843], [9.867, 10.137, 22.316], [9.866, 1.072, 23.843], [1.114, 6.003, 22.027], [4.841, 8.805, 19.681], [9.728, 10.467, 15.595], [9.736, 8.083, 19.677], [10.192, 6.372, 18.971], [2.866, 3.518, 23.793], [1.115, 2.222, 23.42], [4.273, 4.56, 15.025], [5.677, 2.908, 15.808], [1.716, 4.812, 14.758], [0.054, 2.687, 16.029], [1.689, 9.699, 14.706], [6.698, 2.283, 19.452], [9.436, 5.362, 15.176], [8.014, 0.467, 16.042], [3.874, 7.392, 14.356], [9.092, 6.865, 16.029], [5.334, 6.672, 16.494], [4.516, 4.126, 13.269], [3.892, 6.17, 15.607], [10.185, 7.64, 14.311], [8.803, 3.841, 16.735], [4.691, 5.718, 12.518], [0.983, 3.182, 14.576], [1.582, 7.254, 19.202], [0.234, 8.964, 15.347], [8.486, 0.325, 17.779], [5.723, 2.988, 13.678], [4.518, 4.521, 18.188], [6.537, 10.221, 15.669]]}, "structure_after_r2SCAN": {"cell_angstrom": [10.5, 10.5, 29.0], "elements": "O Si Si O O Si Si O O Si O O Si O O O O O Si O O O O O O O O O Si O O Si O O O Si Si O O O Si O O O Si O O Si O O Si Si Si O Si O O O O Si O O Si Si Si O Si Si O O O O Hf Hf O Hf Hf O O O Hf Hf O O O O O O O O O O Hf O O O Hf Hf Hf O O O O O O Hf O Hf O O O O O O O O O Hf Hf Hf O O O Hf O O O Hf O O Hf Hf Hf O O Hf O O Hf O O Hf O Hf O In O O O O O Ge O Ge O Ge Ge O In O Ge O Ge O O O O", "tags": "10001011111010010011000010101010111011110000100001011100011010100010011012111211221212221212222112122111222112121122222121111112121121222211112211111111111111111111111", "positions_angstrom": [[10.499, 10.514, 10.012], [2.773, 7.508, 6.038], [5.548, 6.995, 6.842], [3.584, 1.217, 7.783], [2.778, 2.029, 10.209], [3.217, 6.475, 8.549], [10.482, 4.857, 10.478], [2.291, 1.941, 14.276], [4.155, 10.318, 10.041], [4.58, 9.979, 11.579], [8.272, 2.518, 9.143], [2.497, 7.604, 7.638], [2.195, 0.545, 13.447], [8.548, 8.969, 5.88], [0.393, 4.509, 6.617], [0.849, 8.741, 11.834], [6.854, 7.806, 7.354], [10.115, 5.268, 8.98], [3.927, 1.256, 9.359], [4.388, 8.385, 11.621], [9.142, 8.653, 8.451], [6.147, 5.694, 6.081], [2.276, 0.732, 5.651], [8.913, 0.657, 7.418], [1.374, 4.079, 10.562], [10.33, 0.14, 5.273], [0.839, 0.652, 12.533], [8.212, 4.478, 7.324], [10.499, 10.105, 11.601], [4.796, 1.503, 5.501], [9.227, 4.065, 11.084], [2.027, 4.667, 6.571], [2.738, 6.769, 10.09], [8.892, 10.079, 11.977], [5.291, 2.081, 9.701], [0.05, 9.358, 8.871], [5.436, 3.685, 9.507], [3.557, 0.225, 12.617], [6.139, 10.325, 11.911], [2.311, 6.907, 12.473], [6.69, 4.342, 6.781], [7.545, 0.778, 5.157], [4.416, 7.71, 5.886], [2.776, 3.269, 6.161], [7.573, 0.328, 11.328], [5.593, 3.934, 7.924], [2.401, 5.958, 5.603], [9.656, 5.201, 7.432], [9.346, 6.672, 6.822], [7.774, 1.916, 11.623], [8.824, 0.057, 5.885], [2.853, 3.532, 10.814], [1.403, 7.444, 10.905], [0.77, 8.072, 9.528], [1.202, 10.078, 5.978], [2.55, 5.073, 8.059], [4.798, 6.534, 8.203], [0.251, 6.218, 11.387], [4.052, 4.325, 10.03], [6.364, 1.635, 5.914], [6.691, 4.124, 10.427], [6.475, 1.238, 7.496], [7.994, 3.158, 10.618], [3.366, 1.736, 6.268], [7.773, 1.135, 8.48], [0.888, 9.844, 7.569], [3.942, 7.177, 12.563], [8.456, 7.984, 7.146], [6.737, 3.186, 5.669], [3.276, 3.618, 12.386], [7.518, 0.111, 9.708], [1.851, 8.677, 5.385], [6.787, 6.377, 18.124], [5.264, 2.885, 23.232], [10.723, 3.984, 13.304], [5.512, 3.929, 19.58], [3.462, 6.386, 18.372], [3.513, 1.737, 23.656], [4.572, 2.258, 19.364], [7.291, 4.818, 16.786], [3.511, 10.802, 22.128], [7.016, 10.801, 22.127], [4.731, 2.272, 16.501], [5.263, 4.138, 21.65], [8.282, 2.669, 15.547], [7.016, 9.428, 23.597], [10.514, 9.427, 23.608], [8.774, 9.39, 21.645], [1.917, 10.597, 17.66], [3.511, 6.989, 23.657], [7.135, 8.515, 18.242], [5.264, 1.413, 21.841], [10.511, 5.547, 22.133], [8.763, 6.666, 21.837], [7.014, 1.736, 23.655], [3.598, 10.318, 19.888], [6.531, 9.09, 16.479], [5.263, 8.136, 23.229], [1.47, 4.102, 19.501], [1.755, 9.39, 21.645], [8.766, 4.14, 21.648], [10.637, 0.797, 19.723], [10.786, 8.244, 16.758], [10.081, 3.188, 18.616], [1.762, 1.417, 21.84], [3.51, 5.549, 22.135], [5.262, 6.663, 21.842], [0.54, 1.565, 17.645], [6.895, 5.573, 19.911], [7.015, 4.178, 23.603], [3.381, 5.024, 19.967], [8.766, 1.416, 21.836], [8.158, 8.273, 15.613], [1.59, 5.424, 18.051], [1.762, 4.138, 21.653], [3.509, 9.429, 23.596], [7.013, 6.988, 23.655], [8.766, 2.883, 23.23], [7.013, 5.55, 22.132], [0.712, 5.922, 13.617], [5.264, 9.388, 21.645], [3.103, 6.909, 16.476], [5.0, 7.522, 19.085], [8.524, 1.605, 19.56], [2.15, 2.566, 18.345], [10.586, 5.532, 20.059], [9.078, 6.458, 17.611], [8.765, 8.136, 23.228], [5.102, 10.133, 17.632], [10.509, 4.176, 23.606], [1.602, 9.666, 19.522], [3.84, 1.307, 17.884], [1.76, 8.137, 23.229], [7.066, 10.75, 19.988], [10.51, 6.984, 23.657], [10.514, 10.798, 22.13], [10.513, 1.732, 23.658], [1.761, 6.664, 21.841], [5.502, 9.405, 19.498], [10.199, 10.792, 15.527], [10.412, 8.615, 19.666], [10.764, 7.001, 18.732], [3.513, 4.178, 23.608], [1.762, 2.883, 23.235], [4.721, 4.969, 14.887], [6.195, 3.394, 15.633], [2.075, 4.966, 14.671], [0.485, 2.959, 16.073], [2.07, 9.843, 14.576], [7.226, 2.949, 19.238], [9.821, 5.646, 15.224], [8.556, 0.99, 15.879], [4.264, 7.693, 14.068], [9.455, 7.221, 15.931], [5.778, 7.23, 16.291], [4.712, 4.337, 13.165], [4.386, 6.606, 15.415], [10.527, 7.875, 14.343], [9.263, 4.193, 16.787], [4.832, 5.855, 12.284], [1.298, 3.355, 14.543], [2.197, 7.85, 18.952], [0.612, 9.256, 15.303], [8.919, 0.965, 17.64], [5.964, 3.238, 13.513], [5.085, 5.124, 17.975], [7.098, 10.722, 15.458]]}, "run_times": ["melt and quench of 2 cells with the learned potential PET-MAD, 64 runs (167 atoms): 2,345 to 8,513 s each on 4 vCPUs (AMD EPYC, Intel Xeon).", "r²SCAN relaxation, 126 runs (167 atoms): 116 to 744 s each on 16 vCPUs (AMD EPYC, Intel Xeon).", "HSE06 single point, 4 runs (167 atoms): 436 to 985 s each on 16 vCPUs (AMD EPYC, Intel Xeon).", "r²SCAN relaxation (167 atoms): 988 s on 16 vCPUs (Intel Xeon)."]}